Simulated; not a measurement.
{"formula": "MoTe2O7", "space_group": "P2_1/c", "property": "effective masses", "method": {"name": "r²SCAN without spin–orbit coupling or phonons, as the bare bands' conductivity masses, averaged over each edge's carriers at 300 K", "program": "The DFT code and BoltzTraP2 26.3.1"}, "notes": ["A carrier's mass is the harmonic mean over directions.", "The distance to the next band is the least at one k-point, among the states within 0.1 eV of the edge.", "Spin–orbit coupling on its heavy atoms can change the masses markedly.", "Coordinates of k are in the reciprocal axes of the conventional cell.", "The remaining notes are on the crystal's structure and ground state.", "In a wide-gap oxide of Ti, V, Nb, Ta, Mo or W, the gap in r²SCAN is typically 0 to 15% below the measured edge of absorption, by our tests."], "caution": "Some of these results are doubtful; see the notes after them.", "structure": {"cell": {"a": 4.32, "b": 8.768, "c": 15.916, "beta": 95.76}, "sites": [["Mo", "4e", 0.1236, 0.1348, 0.0679], ["Te", "4e", 0.1597, 0.5379, 0.7747], ["Te", "4e", 0.3007, 0.7008, 0.1096], ["O", "4e", 0.0302, 0.6053, 0.55], ["O", "4e", 0.0333, 0.1742, 0.5635], ["O", "4e", 0.0604, 0.1016, 0.1845], ["O", "4e", 0.0939, 0.1461, 0.356], ["O", "4e", 0.4212, 0.6579, 0.6945], ["O", "4e", 0.4267, 0.5256, 0.1898], ["O", "4e", 0.4808, 0.6267, 0.4322]], "relaxed_in": "r²SCAN", "starting_structure": "a measured one from the Crystallography Open Database"}, "values": {"electron_mass_mₑ": 3.7, "electron_masses_by_direction_mₑ": {"at 3° from the normal to the ab plane": 1.7, "along b": 5.6, "at 3° from a": 31}, "electron_density_of_states_mass_mₑ": 5.9, "effective_density_of_conduction_states_at_300_K_per_cm3": 3.6e+20, "conduction_bottom_at": "near k = (0.41, 0, 0.03)", "distance_to_the_next_conduction_band_eV": 0.01, "hole_mass_mₑ": 5.7, "hole_masses_by_direction_mₑ": {"at 16° from [10−1]": 3.9, "along b": 4.9, "at 30° from the normal to the bc plane": 14}, "hole_density_of_states_mass_mₑ": 6.8, "effective_density_of_valence_states_at_300_K_per_cm3": 4.4e+20, "valence_top_at": "near k = (0, 0.17, 0)", "distance_to_the_next_valence_band_eV": 0.0}, "ground_state": {"method": "r²SCAN", "program": "dft", "energy_above_hull_meV_per_atom": 0, "magnetic_order": "none"}, "notes_on_the_results": {"on_the_method": {"known_error": "We have no test on bands as narrow as its electrons' and holes', whose masses depend strongly on the functional, and whose real carriers often hop as small polarons."}}, "run_times": {"this_property": ["r²SCAN single point with band energies, 6 runs (40 atoms, 16 k-points): from 23 s (bands at 30 k-points) to 1.9 min (bands at 320 k-points) on 16 vCPUs (AMD EPYC), summing to 6.9 min.", "r²SCAN single point with band energies (40 atoms, 16 k-points, bands at 2 k-points): 27 s on 4 vCPUs (AMD EPYC).", "BoltzTraP2, band interpolation and Boltzmann transport (40 atoms, 13 bands, 593 irreducible k-points): 13 s on 4 vCPUs (Intel Xeon).", "Together these used 1.9 vCPU-hours."]}}